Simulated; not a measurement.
{"formula": "Ba2SiO4", "space_group": "Pnma", "property": "point defect", "of": {"defect": "Si vacancy"}, "method": {"name": "r²SCAN supercell at one k-point, searched from several starting structures in PBEsol, corrected for its size, and set against HSE06's band edges, with the energies of the states that are stable or nearly so from a larger supercell of 112 atoms", "program": "VASP 6.6.1, with our DFT code for the band edges and the permittivity, and pydefect 0.10.1 for the correction", "known_error": "This sort of defect wasn't checked systematically, but donors' levels deeper than 0.1 eV were 0.4 eV from measured ones on average, and anion vacancies' 0.6 eV; formation energies were 0.5 eV off for Schottky and Frenkel pairs, nearly all in halides, and a like calculation of neutral oxygen vacancies was 0.8 eV off; those tests had no larger supercell."}, "notes": ["Charges from +4 to −4 were calculated, in a supercell of 56 atoms whose images lie 9.5 Å apart. There, at one mean-value k-point, away from Γ, VASP relaxed 68 defect structures with PBEsol, and then, with r²SCAN, the best at each charge that the defect held. A relaxation stops, often at its first step in the second functional, once it is predicted to gain under 4 meV more in the first or 8 meV in the second, and that gain is counted. One that runs out of steps may have up to 50 meV left. The size correction (after Kumagai and Oba) uses a static permittivity of 12.5 to 18.2 by axis.", "At a charge of −2 or above, the vacancy's holes can bond the anions around it in many ways. So further starting structures brought those anions together, or moved one towards the empty site. The most promising new structures, if any, were also relaxed in r²SCAN, and count where it finds them clearly lower. A still lower one isn't ruled out.", "The remaining notes are on the crystal's structure and ground state.", "The gap in r²SCAN is typically 20 to 30% too narrow, by our tests."], "caution": "Some of these results are doubtful; see the notes after them.", "values": {"host_band_gap_eV": 6.42, "stable_charges": [3, 2, 1, 0, -2, -3, -4], "further_charges_may_be_stable": true, "transition_levels": [{"charges": "+3/+2", "above_valence_band_eV": 0.57, "below_conduction_band_eV": 5.85}, {"charges": "+2/+1", "above_valence_band_eV": 1.78, "below_conduction_band_eV": 4.64}, {"charges": "+1/0", "above_valence_band_eV": 2.07, "below_conduction_band_eV": 4.35}, {"charges": "0/-2", "above_valence_band_eV": 2.78, "below_conduction_band_eV": 3.64}, {"charges": "-2/-3", "above_valence_band_eV": 3.06, "below_conduction_band_eV": 3.36}, {"charges": "-3/-4", "above_valence_band_eV": 3.18, "below_conduction_band_eV": 3.24}], "formation_energy_with_fermi_level_at_valence_band_top_eV": {"+3": -1.42, "+2": -0.85, "+1": 0.93, "0": 3.0, "-1": 5.85, "-2": 8.57, "-3": 11.63, "-4": 14.82}, "formation_energy_with_fermi_level_in_mid_gap_eV": 1.97, "growth_for_these_energies": {"favours_the_defect": "most", "chemical_potentials_from_elements_at_0_K_eV": {"Si": -9.51}, "in_equilibrium_with": ["O₂ gas at 1000 K and 1 bar", "solid Ba₃SiO₅ from the Materials Project"]}, "opposite_growth": {"chemical_potentials_from_elements_at_0_K_eV": {"Si": 0.0}, "in_equilibrium_with": ["elemental Si"], "adds_to_formation_energy_eV": 9.51}, "unpaired_electrons": {"+3": 1, "+2": 0, "+1": 1, "0": 0, "-2": 0, "-3": 1, "-4": 0}, "capture_of_a_carrier": {"charge_before": -3, "captures": "electron", "zero_phonon_line_eV": 3.24, "relaxation_energy_eV": 1.04, "mean_phonon_energy_meV": 39, "huang_rhys_factor": 26.6, "classical_barrier_to_nonradiative_capture_eV": 1.15, "emission_peak_if_radiative_eV": 2.19, "emission_width_at_300_K_eV": 0.6}}, "structure": {"cell": {"a": 7.521, "b": 5.802, "c": 10.257}, "sites": [["Ba", "4c", 0.0086, 0.25, 0.1943], ["Ba", "4c", 0.3389, 0.25, 0.9155], ["Si", "4c", 0.272, 0.25, 0.5794], ["O", "4c", 0.1941, 0.25, 0.4291], ["O", "4c", 0.4885, 0.25, 0.584], ["O", "8d", 0.1929, 0.0189, 0.6498]], "relaxed_in": "r²SCAN", "starting_structure": "a calculated one from the Materials Project"}, "ground_state": {"method": "r²SCAN", "program": "our DFT code", "energy_above_hull_meV_per_atom": 0, "magnetic_order": "none"}, "notes_on_the_results": {"notes": ["Aligned by the mean electrostatic potential, HSE06's valence-band top lies 0.78 eV below r²SCAN's, and its conduction-band bottom 0.29 eV above r²SCAN's, whose gap is 5.35 eV with the supercell's settings. Unless it is said below, a deep level stays put while those edges move, so its depth changes by that edge's shift.", "With r²SCAN, VASP also relaxed the states that are stable or nearly so in a larger supercell, of 112 atoms whose images lie 12.7 Å apart, and corrected them likewise. That changed their energies by −0.10 eV at +3, 0.00 eV at +2, +0.06 eV at +1, −0.01 eV at 0, +0.04 eV at −1, +0.01 eV at −2, −0.08 eV at −3 and −0.11 eV at −4. The results include those changes, while the structures, the relaxation that follows a capture and any other state's energy are the first cell's. Counting from the valence-band top, the first cell alone gave (+3/+2) at 0.47 eV; (+2/+1) at 1.73 eV; (+1/0) at 2.14 eV; (0/−2) at 2.77 eV; (−2/−3) at 3.16 eV; (−3/−4) at 3.21 eV. A still larger cell might move the formation energy by up to as much again, either way.", "The level (0/−2) takes more than one electron at once, but there the charge −1 lies 0.07 eV higher, so near that a negative U isn't shown.", "At a charge of −4, one Ba atom nearby moves 1.1 Å towards the site, and then has 5 O at 2.53 to 3.08 Å. At a charge of −3, with one unpaired electron and 90% of the atoms' spin on two O, its 4 nearest O (at first 1.64 Å away) move by 0.2 to 0.4 Å outwards. At a charge of −2, its 4 nearest O (at first 1.64 Å away) move by up to 0.4 Å outwards and 0.1 Å inwards, and two O have formed a bond of 1.51 Å. At a charge of 0, one O atom nearby moves 1.4 Å towards the site, and then has 2 O at 1.46 Å. At a charge of +1, with one unpaired electron and 84% of the atoms' spin on three O, one O atom nearby moves 1.9 Å, into the empty site, and then has 1 O at 1.40 Å, while one other O atom moves 1.6 Å, and 4 atoms have between them formed 2 O–O bonds of 1.40 to 1.43 Å.", "At a charge of −3 the defect can capture an electron from the conduction-band bottom, which frees 3.24 eV. The atoms then move, by 5.1 amu^½ Å in mass-weighted distance, and give 1.04 eV to phonons, so the emission peaks at 2.19 eV. Of that relaxation, 0.34 eV is the correction for the cell's size, mostly for the ions' polarisation beyond it. The motion and its forces are only those within the cell. By the forces that set off that motion, the phonons' mean energy is 39 meV, and so the Huang–Rhys factor is 27. That makes the band 0.48 eV wide at half its height in the cold, and 0.60 eV at 300 K. The two states' parabolas cross 1.2 eV up, which is the classical barrier to capture without light. Any error in HSE06's gap passes into these energies. Stiff modes rule the phonons' mean energy, so the Huang–Rhys factor is a lower bound. The electron is taken from its band's edge, though by this method it first traps itself in this crystal, by perhaps 0.21 eV, which would lower the zero-phonon line by as much. In our tests in GaN, this method's emission peaks were 0.15 to 0.9 eV too low.", "With the Fermi level at the valence-band top, the formation energy is 0.18 eV at a charge of +4. By these runs that charge is never stable, and in a larger cell the defect may not keep it.", "O₂ is taken as no richer than at 1000 K and 1 bar, and all else is at 0 K. With the Fermi level less than 0.47 eV above the valence-band top, or less than 2.72 eV below the conduction-band bottom, its energy is below zero, so it would form until it had pushed the Fermi level back.", "The size correction reaches 3.0 eV in the first supercell, so the energy at a charge of −3 and −4 is less sure. The level (+3/+2) lies inside r²SCAN's own valence band, and would leave the gap if it moved with that edge to HSE06's. By this method, the last hole at a charge of +3 is bound hardly more deeply, if at all, than one that traps itself in the perfect crystal, which gains 0.72 eV with its self-interaction avoided. So it may belong or pass to the host, and that charge may not be stable. The charge −3 is stable by only 0.06 eV, which is within this method's error, so it may not be stable at all. Its structure at a charge of +3 and +2 isn't described here, and may differ by bonds that are broken or made. Only the nearest neighbours are listed, so longer bonds may be left out. HSE06 often makes so wide a gap too narrow, by a few tenths of an eV or, in the widest, by over 2 eV, so levels may lie further from one edge or both than is given, and one just inside the true gap may be missed. The edges' error also passes into the formation energies of charged states, and of those with a shallow or localised carrier."]}, "run_times": {"this_property": ["Our DFT code, r²SCAN single point (28 atoms, 24 k-points): 45 s on 4 vCPUs (AMD EPYC 7571).", "Our DFT code, HSE06 single point with band energies (28 atoms, 18 k-points, bands at 7 k-points): 2.0 min on 16 vCPUs (AMD EPYC 9R45).", "Our DFT code, r²SCAN single point with band energies (28 atoms, 54 k-points, bands at 4 k-points): 20 s on 4 vCPUs (Intel Xeon 6975P-C).", "Our DFT code, r²SCAN DFPT Γ-point phonons, permittivity and Born charges with their ground state (28 atoms, 24 k-points, further k-points of its own for the field's response): 4.1 min on 4 vCPUs (Intel Xeon 6975P-C).", "pydefect, finite-size charge corrections, 74 runs: 1 to 6 s each on 4 vCPUs, summing to 3.1 min.", "Its runs, timed or not, include those on the perfect crystal, and any on an element, but not those behind its hull of competing phases."]}}